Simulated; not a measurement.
{"film": "amorphous Ga–Zn oxide (Ga:Zn = 1:5)", "defect": "one added O", "series": "Added O atoms in amorphous Ga–Zn oxide (Ga:Zn = 1:5), from site to site", "method": "Plane-wave PAW DFT in our DFT code, at the one k-point (¼, ¼, ¼) and at the film's own fixed lattice. r²SCAN found the structures, with the middle of a smooth cutoff at 330 eV in the searches and then at 540 eV. HSE06, DD-PBE0 and HISS are single points at those structures, at 510 eV. DD-PBE0 has 1/ε∞ = 0.288 of exact exchange, by the film's calculated ε∞, and HISS is a double range-separated hybrid. An even number of electrons was relaxed without spin, and then tested for a lower magnetic state in r²SCAN, but in the hybrids only at a peroxide's saddles with a narrow gap. \"HSE06, relaxed\" is no single point, but has each structure converged again in HSE06. At each charge DFT relaxed starting structures about the site. Where a first round of those gave a form of the wanted sort, with an even number of electrons, a learned potential proposed more. The lowest form of that sort was taken, which needn't be the lowest in the cell. Where hops were searched, it then settled, step by step, into any lower minimum that it reaches with its charge kept, either over less than 0.2 eV or, if that minimum is no hop away, by a way no higher than its lowest hop. The film wasn't annealed about it. At −2 the added O is an oxide ion like the rest, and is taken to be the one that is left over when all O are matched to the perfect film's sites by the least movement. At 0 two O are bonded, as a peroxide. The first starts lay within about 3.5 Å of the chosen O, and were followed wherever they relaxed to. The charge −1, which has one hole within 4.2 Å of the added O, was searched from their forms. A single hole counts as trapped if two atoms have at least 0.45 of its spin in r²SCAN, by Hirshfeld's moments. r²SCAN tends to spread a hole, and to distort the film too little about it. It may find none where a hybrid would, and the hybrids' single points may bind one too weakly. That, or a missed form, would make the correlation energy U too low. So a hole was also relaxed in HSE06 directly, with the metals pushed back from one O near the defect, and the spin set there. It began from r²SCAN's lowest minimum, or from the form with no hole, and r²SCAN's starts may include its result. In \"HSE06, relaxed\", levels and comparisons between sites take the lower of the two forms, unless that hole went over 4.2 Å away. Where it's over 0.1 eV the lower, those comparisons leave out the other methods' values that involve this charge, as a film's means always do. They leave out those values in every method where HSE06's hole didn't stay at the defect, and r²SCAN's lies over 0.2 eV above one that spread or went elsewhere. A formation energy has the Fermi level at the same method's conduction edge, counts O from ½O₂ at rest, and has Kumagai and Oba's correction for a charge's images. A level (q/q′) is the Fermi level at which those charges' lowest forms tie. Unless they say otherwise, levels are counted from the same method's conduction edge in the perfect cell, with its atoms at rest, so a positive one is in the band. The valence edge is that cell's highest filled level, and a level under it means that the holes would rather be in the band. Two charges' forms may lie at different places, and what is calculated from both then includes the energy of that move. The edges are from a 2×2×2 mesh through Γ. Electrons that spread over more than a quarter of the atoms are the band's, and give no value. Atoms' charges and spins, lengths and harmonic wavenumbers are r²SCAN's, the last with all but the defect's own atoms held. A free energy adds the ideal gases, those atoms' modes and an O₂'s spin states, less the chosen O's three modes for each O of the film that those atoms include or replace, and no other change in the film's vibrations or edges. To see whether the glass itself had relaxed, each of r²SCAN's forms was undone and relaxed, which can miss a gain. A form one hop away wasn't, and may include one. It's the end of a hop that was recorded, and others may end lower. In, Ga and Zn count as bonded to O, F or N within 2.65, 2.35 and 2.5 Å, and to Cl within 0.35 more. Two anions are bonded within 2.1 Å, or 2.3 with Cl. A metal's count of O leaves out an added O₂. Its bond to O is broken or made if it passes that length by 0.15 Å on both sides. Coordinates are in Å from the middle of the defect's anions, or from the O that has most of a lone hole, as are a form's distances to the chosen site and to other forms. The film's change leaves out any atom that is added or taken out, with its bonds.", "film's_making": "The film is modelled by 7 cubic, periodic and stoichiometric cells of 150 atoms, with no surface and no hydrogen of their own. A learned potential cooled each from a melt, at 30 K/ps from 1,900 to 700 K, at no pressure. Most compositions were cooled more slowly, but those like this one then tend to crystallise. 1 more of this film's cells was dropped for beginning to crystallise. r²SCAN relaxed the cells to zero pressure, though a cube keeps a shear stress of about 1 GPa, and aged them: it put a vacancy (neutral, and +2) or a proton at each O, or a hydride beside each metal atom, relaxed, undid that and relaxed again, and kept any form that was over 0.04 eV lower with no O–O or metal–metal bond. A wider search can still find lower ones. A sputtered or ALD film isn't made so, and its structure may differ.", "known_errors": "At 30 sites of ten such defects in three compositions, r²SCAN's search was repeated with up to twice the starts and other random shakes. Of their 55 forms, 51 kept their energy within 0.05 eV. The other four differed by 0.3 to 0.5 eV (20 to 35% of r²SCAN's mean gap), two each way, so a search can miss a lower form. In cells four times as large, relaxed again in r²SCAN at the lower cutoff and with no new search, 55 formation energies moved by 0.13 eV, and 39 levels by 0.12 (root mean squares; both about 9% of that gap). Those of charged added O, of two holes and of two trapped electrons moved by up to 0.5. At the same structures, 16 r²SCAN levels differed in VASP by 0.04 eV, and 47 formation energies by 0.08 (root mean squares; 3 and 6% of that gap). From each method's conduction edge, 27 two-electron levels of added O, and of N, F or Cl in an O's place, lay on average 0.60 eV higher in r²SCAN than in the RPA with G₀W₀'s edge, and 0.42 higher in HSE06 (20 and 14% of G₀W₀'s gap). DD-PBE0's and HISS's differed from the RPA's by 2 and 4% of it (root mean squares).", "lab_check": "No energy or level of this defect in an amorphous film was compared with a measurement, so those and their trends with composition are unchecked. We found no sound measured energy of a peroxide of In, Ga or Zn. In crystals, the enthalpies of making Li₂O₂, SrO₂ and BaO₂ from their metals' oxides and O₂ were compared with measured ones, at 298 K and with r²SCAN's harmonic modes. HSE06's were too high by 0.29 eV for each added O (a root mean square; 49% of their size), which misses our bar of 0.2 eV, DD-PBE0's by 49%, HISS's by 41% and r²SCAN's by 27%. HSE06's changes between metals were off by 17% of the measured changes, within our bar of 50%. HSE06's gap of amorphous InGaZnO₄ is 21% under measured ones, and DD-PBE0's and HISS's are 8 to 9% over.", "cell": {"atoms": "Ga12 Zn60 O78", "side_Å": 12.46, "film's_density_g/cm³": 5.27}, "site": "cell 4, site 141, an O that was chosen at random, apart from its cell's others", "cell's_gap_eV": {"r²SCAN": 1.33, "HSE06": 2.53, "DD-PBE0": 3.6, "HISS": 3.41, "HSE06, relaxed": 2.57}, "calculated_static_permittivity_in_the_correction": 11.1, "charges": [{"charge": "0", "starting_structures": "39", "it_is": "a peroxide ion", "bonds": ["O–O at 1.523 Å"], "its_anions": [{"atom": "O", "its_metals_(and_how_many_O_each_has)": "Zn at 1.97 Å (4 O), Zn at 2.26 Å (4 O), Zn at 2.31 Å (4 O), Zn at 2.35 Å (6 O)", "Bader_charge_e": -0.74}, {"atom": "O", "its_metals_(and_how_many_O_each_has)": "Zn at 2.01 Å (4 O), Zn at 2.16 Å (6 O)", "Bader_charge_e": -0.68}], "from_the_chosen_site_Å": 3.45, "film's_change": {"furthest_move": "Zn by 0.45 Å"}, "atoms_within_3.5_Å_xyz": "O -0.38 -0.49 -0.45; O 0.38 0.49 0.45; Zn 1.38 -1.38 0.83; Zn -1.39 0.85 -1.48; Zn -0.27 0.45 2.35; Zn 1.15 -0.42 -2.18; Zn -1.39 -2.07 0.80; O -0.20 -1.55 2.17; O 2.43 -0.97 -0.92; O 0.11 1.22 -2.69; O -2.31 2.15 -0.45; O -2.42 -2.25 -0.76", "its_own_atoms'_wavenumbers_cm⁻¹": [807, 438, 406, 256, 243, 200], "formation_energy_eV": {"r²SCAN": 0.43, "HSE06": 0.62, "DD-PBE0": 0.62, "HISS": 0.59, "HSE06, relaxed": 0.62}, "to_add_for_a_free_energy_eV": {"against": "0.2 bar of O₂"}}, {"charge": "−1", "starting_structures": "17, of which 15 spread the hole over many atoms", "no_form_in_r²SCAN": "Its form didn't keep its charge in place at the full cutoff.", "the_hole_as_it_relaxed_in_HSE06_directly,_with_that_method's_lengths_and_spins": {"its_anions": [{"atom": "O", "its_metals_(and_how_many_O_each_has)": "Zn at 1.96 Å (4 O), Zn at 2.07 Å (4 O), Zn at 2.15 Å (5 O)", "spin": 0.74}], "atoms_with_at_least_0.1_of_the_hole's_spin": [{"atom": "O", "its_metals_(and_how_many_O_each_has)": "Zn at 1.96 Å (4 O), Zn at 2.07 Å (4 O), Zn at 2.15 Å (5 O)", "spin": 0.74, "is_the_defect's_own_atom": true}, {"atom": "O", "its_metals_(and_how_many_O_each_has)": "Ga at 1.84 Å (4 O), Zn at 1.96 Å (4 O), Zn at 1.97 Å (5 O)", "spin": 0.14, "from_the_first_Å": 2.44, "is_the_defect's_own_atom": false}], "from_the_chosen_site_Å": 5.51, "from_the_other_charges'_forms_Å": {"0": 2.1, "−2": 0.6}, "film's_change": {"furthest_move": "Ga by 1.73 Å", "move_over_0.5_Å": "1 Ga, 7 Zn and 5 O", "bonds_broken": "1 Ga–O and 8 Zn–O", "bonds_made": "2 Ga–O and 5 Zn–O"}, "formation_energy_eV": {"HSE06, relaxed": -0.26}, "notes": ["This is from a second start. From the first, which isn't counted, the hole went to an O 8.9 Å away, where it lies 0.02 eV higher."]}}, {"charge": "−2", "starting_structures": "48", "it_is": "an oxide ion", "its_anions": [{"atom": "O", "its_metals_(and_how_many_O_each_has)": "Zn at 1.94 Å (4 O), Zn at 2.02 Å (5 O), Zn at 2.04 Å (4 O), Zn at 2.10 Å (4 O)", "Bader_charge_e": -1.28}], "from_the_chosen_site_Å": 5.3, "film's_change": {"furthest_move": "Ga by 1.64 Å", "move_over_0.5_Å": "1 Ga, 9 Zn and 8 O", "bonds_broken": "1 Ga–O and 10 Zn–O", "bonds_made": "2 Ga–O and 5 Zn–O"}, "atoms_within_3.5_Å_xyz": "O 0.00 0.00 0.00; Zn -1.30 0.04 -1.44; Zn 0.66 1.58 1.07; Zn 1.82 -0.67 -0.61; Zn -0.95 -0.70 1.74; Zn -0.11 -2.74 -0.39; O 0.00 2.85 -0.32; O 0.20 0.49 2.88; O -1.45 -1.96 -1.71; O -0.75 -2.55 1.38; O 2.49 -1.38 1.05; O 1.28 -2.22 -1.76; Zn 2.11 -0.19 2.50; O 2.60 1.49 1.48; O -3.03 0.86 -1.43", "its_own_atoms'_wavenumbers_cm⁻¹": [509, 390, 352], "formation_energy_eV": {"r²SCAN": -1.78, "HSE06": -2.05, "DD-PBE0": -2.91, "HISS": -2.75, "HSE06, relaxed": -2.08}, "of_which_the_images'_correction_in_r²SCAN_eV": 0.41, "to_add_for_a_free_energy_eV": {"against": "0.2 bar of O₂"}}], "between_the_charges'_forms_in_r²SCAN_Å": {"0 and −2": 2.0}, "levels_from_the_conduction_edge_eV": {"(0/−2)": {"r²SCAN": -1.11, "HSE06": -1.34, "DD-PBE0": -1.77, "HISS": -1.67, "HSE06, relaxed": -1.35}, "(0/−1)": {"HSE06, relaxed": -0.88}, "(−1/−2)": {"HSE06, relaxed": -1.82}}, "those_levels_over_the_valence_edge_eV": {"(0/−2)": {"r²SCAN": 0.22, "HSE06": 1.2, "DD-PBE0": 1.84, "HISS": 1.74, "HSE06, relaxed": 1.22}, "(0/−1)": {"HSE06, relaxed": 1.69}, "(−1/−2)": {"HSE06, relaxed": 0.75}}, "correlation_energy_U,_the_second_electron's_level_less_the_first's_eV": {"HSE06, relaxed": -0.94}, "stablest_of_these_charges_at_the_conduction_edge,_before_any_hop": {"r²SCAN": "−2", "HSE06": "−2", "DD-PBE0": "−2", "HISS": "−2", "HSE06, relaxed": "−2"}, "those_methods_agree_on_it": true, "notes": ["At charge −2, this is the form into which it settled while its hops were searched, 0.46 eV under the first search's lowest in r²SCAN.", "At charge −2, the film doesn't go back once the defect is undone, but in r²SCAN stays 0.47 eV over where it began."], "note_on_the_runs": "A run of rough relaxations has up to four, with the time of all and the steps of the longest.", "run_times": ["rough r²SCAN relaxations of a search, in our DFT code, 49 runs (150 to 151 atoms): 76 to 1,435 s each on 4 vCPUs (AMD EPYC, AMD EPYC 9755, Intel Xeon).", "relaxations with a learned potential, and not DFT, 2 runs (151 atoms): 5 s each on one shared H100.", "r²SCAN relaxation and single point, in our DFT code, 7 runs (150 to 151 atoms): 154 to 491 s each on 8 vCPUs (AMD EPYC, Intel Xeon).", "single points in HSE06, DD-PBE0, HISS, with the search for lower states, in our DFT code, 4 runs (151 atoms): 34 to 111 s each on one H100.", "HSE06 relaxation and single point, in our DFT code, 7 runs (151 atoms): 22 to 71 s each on one H100.", "r²SCAN force constants by finite differences, in our DFT code, 4 runs (150 to 151 atoms): 227 to 371 s each on 8 vCPUs (AMD EPYC, AMD EPYC 9755, Intel Xeon).", "the molecule O₂ in each method, in our DFT code (2 atoms): 270 s on 8 vCPUs (AMD EPYC).", "rough r²SCAN relaxations of a search, in our DFT code (150 atoms): 7 s on one H200.", "r²SCAN relaxation and single point, in our DFT code (150 atoms): 11 s on one H200.", "single points in HSE06, DD-PBE0, HISS, with the search for lower states, in our DFT code (150 atoms): 37 s on one H200.", "HSE06 relaxation and single point, in our DFT code (150 atoms): 18 s on one H200.", "single points in r²SCAN, HSE06, DD-PBE0, HISS, with the search for lower states, in our DFT code (150 atoms): 104 s on one H200.", "single points in HSE06, with the search for lower states, in our DFT code (150 atoms): 29 s on one H200."]}